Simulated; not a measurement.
{"material": "amorphous Ge₀.₇Al₀.₃O₁.₈₅ on 4H-SiC", "family": "amorphous insulators on GaN and silicon carbide", "design": {"channel": "4H-SiC", "host": "Ge", "guest": "Al", "share": 0.3, "nitrogen": 0}, "what": "one periodic stack of amorphous Ge₀.₇Al₀.₃O₁.₈₅ and 4H-SiC(0001), with two interfaces", "formula": "Al12C120Ge28H24O86Si120", "method": "Quenched from the melt with the learned potential PET-MAD, and partly relaxed in r²SCAN with the channel's inner planes held. The barriers use this stack's line-up, HSE06 edges for the channel, and dielectric-dependent PBE0 edges for the vibrating glass. The channel is two mirrored halves, whose backs are capped with hydrogen and face each other across a gap.", "check_against_measurements": {"summary": "Barriers for holes were compared with 18 photoemission values from three groups, mostly of simple oxides on GaN. A change of insulator within one group's values was 0.63 eV off, against 1.03 eV for predicting no change, but among the metal oxides alone it was hardly better than predicting no change. Barriers for electrons failed the same check (1.6 eV off, no better than no change), and oxynitrides, the interface's own dipole and the other properties are unchecked.", "properties": {"barrier for holes": {"bar": "missed, with an error in a change of 0.63 eV, where 0.5 was allowed and predicting no change gives 1.03", "least_change_taken_as_resolved": "0.65 eV"}}, "failed": {"barrier for electrons": "an error in a change of 1.63 eV, against a bar of 0.50 and 1.60 for predicting no change"}}, "known_limit": "Against 12 measured cases on GaN and SiC, ten of this method's conduction edges were within about 0.8 eV, as often high as low. MgO's was about 3 eV too low, and that of an oxide of Al and Ti 1.5 eV too high. So a change in the barrier for electrons between insulators was no better than predicting none.", "caveats": ["By our own rule, a cell is partly crystallised if its cations' strongest Bragg peak is over half a perfect crystal's. Glassy ones have 0.15 to 0.4 of it, and some lie between.", "The hybrid's gaps of these glasses can miss those of real films by about 2 eV either way. Silica's is 9.9 eV against a measured 8.9 (Afanas'ev and Stesmans, 2000), and MgO's barriers on GaN are 2.3 eV for holes and 0.1 for electrons, against a measured 1.2 and 2.8 (Supardan and colleagues, 2019)."], "quench_ps": 13.8, "partly_crystallised": false, "strongest_bragg_peak_of_the_cations": 0.297, "barriers_ev": {"electrons": 0.201, "holes": 3.42}, "r2scan_gap_at_one_k_point_ev": 2.024, "largest_force_left_ev_angstrom": 0.15, "structure_from_learned_potential": {"lattice_angstrom": [[9.228, 5.328, 0.0], [-9.228, 5.328, 0.0], [0.0, 0.0, 48.603]], "sites_fractional": [["Si", 0.0, 0.5029, 0.5631], ["Si", 0.1671, 0.8359, 0.5637], ["Si", 0.0013, 0.0064, 0.5635], ["Si", 0.1699, 0.3394, 0.564], ["Si", 0.3358, 0.6705, 0.5648], ["Si", 0.3405, 0.1749, 0.5663], ["Si", 0.5038, 0.503, 0.5647], ["Si", 0.6761, 0.838, 0.5637], ["Si", 0.5046, 0.0022, 0.564], ["Si", 0.6663, 0.3381, 0.5648], ["Si", 0.8382, 0.6699, 0.5636], ["Si", 0.8362, 0.1731, 0.5628], ["C", 0.1677, 0.669, 0.5508], ["C", 0.3363, 0.0034, 0.5523], ["C", 0.1713, 0.1719, 0.552], ["C", 0.3364, 0.5046, 0.5516], ["C", 0.5048, 0.8356, 0.5515], ["C", 0.502, 0.3366, 0.5503], ["C", 0.6713, 0.6692, 0.5511], ["C", 0.8363, 0.0068, 0.55], ["C", 0.6682, 0.1704, 0.5514], ["C", 0.8348, 0.5023, 0.5507], ["C", 0.0024, 0.8382, 0.5509], ["C", 0.0029, 0.3381, 0.5506], ["Si", 0.1667, 0.6668, 0.5122], ["Si", 0.3339, 0.001, 0.5128], ["Si", 0.1682, 0.1679, 0.5127], ["Si", 0.3339, 0.5007, 0.5126], ["Si", 0.5007, 0.8335, 0.5125], ["Si", 0.5, 0.3337, 0.5123], ["Si", 0.6673, 0.6666, 0.5123], ["Si", 0.8336, 0.0011, 0.5118], ["Si", 0.6664, 0.1671, 0.5123], ["Si", 0.8331, 0.5002, 0.5121], ["Si", 0.0003, 0.8341, 0.5121], ["Si", 0.0006, 0.3342, 0.5118], ["C", 0.1667, 0.5, 0.4992], ["C", 0.3333, 0.8333, 0.4992], ["C", 0.1667, 1.0, 0.4992], ["C", 0.3333, 0.3333, 0.4992], ["C", 0.5, 0.6667, 0.4992], ["C", 0.5, 0.1667, 0.4992], ["C", 0.6667, 0.5, 0.4992], ["C", 0.8333, 0.8333, 0.4992], ["C", 0.6667, 1.0, 0.4992], ["C", 0.8333, 0.3333, 0.4992], ["C", 0.0, 0.6667, 0.4992], ["C", 0.0, 0.1667, 0.4992], ["Si", 0.1667, 0.5, 0.4602], ["Si", 0.3333, 0.8333, 0.4602], ["Si", 0.1667, 1.0, 0.4602], ["Si", 0.3333, 0.3333, 0.4602], ["Si", 0.5, 0.6667, 0.4602], ["Si", 0.5, 0.1667, 0.4602], ["Si", 0.6667, 0.5, 0.4602], ["Si", 0.8333, 0.8333, 0.4602], ["Si", 0.6667, 1.0, 0.4602], ["Si", 0.8333, 0.3333, 0.4602], ["Si", 0.0, 0.6667, 0.4602], ["Si", 0.0, 0.1667, 0.4602], ["C", 0.1667, 0.6667, 0.4472], ["C", 0.3333, 0.0, 0.4472], ["C", 0.1667, 0.1667, 0.4472], ["C", 0.3333, 0.5, 0.4472], ["C", 0.5, 0.8333, 0.4472], ["C", 0.5, 0.3333, 0.4472], ["C", 0.6667, 0.6667, 0.4472], ["C", 0.8333, 0.0, 0.4472], ["C", 0.6667, 0.1667, 0.4472], ["C", 0.8333, 0.5, 0.4472], ["C", 0.0, 0.8333, 0.4472], ["C", 0.0, 0.3333, 0.4472], ["Si", 0.1667, 0.6667, 0.4084], ["Si", 0.3333, 0.0, 0.4084], ["Si", 0.1667, 0.1667, 0.4084], ["Si", 0.3333, 0.5, 0.4084], ["Si", 0.5, 0.8333, 0.4084], ["Si", 0.5, 0.3333, 0.4084], ["Si", 0.6667, 0.6667, 0.4084], ["Si", 0.8333, 0.0, 0.4084], ["Si", 0.6667, 0.1667, 0.4084], ["Si", 0.8333, 0.5, 0.4084], ["Si", 0.0, 0.8333, 0.4084], ["Si", 0.0, 0.3333, 0.4084], ["C", 1.0, 0.5, 0.3956], ["C", 0.1667, 0.8333, 0.3956], ["C", 0.0, 0.0, 0.3956], ["C", 0.1667, 0.3333, 0.3956], ["C", 0.3333, 0.6667, 0.3956], ["C", 0.3333, 0.1667, 0.3956], ["C", 0.5, 0.5, 0.3956], ["C", 0.6667, 0.8333, 0.3956], ["C", 0.5, 1.0, 0.3956], ["C", 0.6667, 0.3333, 0.3956], ["C", 0.8333, 0.6667, 0.3956], ["C", 0.8333, 0.1667, 0.3956], ["Si", 1.0, 0.5, 0.3566], ["Si", 0.1667, 0.8333, 0.3566], ["Si", 0.0, 0.0, 0.3566], ["Si", 0.1667, 0.3333, 0.3566], ["Si", 0.3333, 0.6667, 0.3566], ["Si", 0.3333, 0.1667, 0.3566], ["Si", 0.5, 0.5, 0.3566], ["Si", 0.6667, 0.8333, 0.3566], ["Si", 0.5, 1.0, 0.3566], ["Si", 0.6667, 0.3333, 0.3566], ["Si", 0.8333, 0.6667, 0.3566], ["Si", 0.8333, 0.1667, 0.3566], ["C", 0.1667, 0.6667, 0.3436], ["C", 0.3333, 0.0, 0.3436], ["C", 0.1667, 0.1667, 0.3436], ["C", 0.3333, 0.5, 0.3436], ["C", 0.5, 0.8333, 0.3436], ["C", 0.5, 0.3333, 0.3436], ["C", 0.6667, 0.6667, 0.3436], ["C", 0.8333, 0.0, 0.3436], ["C", 0.6667, 0.1667, 0.3436], ["C", 0.8333, 0.5, 0.3436], ["C", 0.0, 0.8333, 0.3436], ["C", 0.0, 0.3333, 0.3436], ["H", 0.1667, 0.6667, 0.3216], ["H", 0.3333, 0.0, 0.3216], ["H", 0.1667, 0.1667, 0.3216], ["H", 0.3333, 0.5, 0.3216], ["H", 0.5, 0.8333, 0.3216], ["H", 0.5, 0.3333, 0.3216], ["H", 0.6667, 0.6667, 0.3216], ["H", 0.8333, 0.0, 0.3216], ["H", 0.6667, 0.1667, 0.3216], ["H", 0.8333, 0.5, 0.3216], ["H", 0.0, 0.8333, 0.3216], ["H", 0.0, 0.3333, 0.3216], ["Si", 0.0008, 0.5028, 0.0012], ["Si", 0.1647, 0.8369, 0.0001], ["Si", 0.997, 0.0034, 0.0], ["Si", 0.1662, 0.3397, 0.001], ["Si", 0.3322, 0.6683, 0.0009], ["Si", 0.3372, 0.1759, 0.9983], ["Si", 0.503, 0.5029, 0.0013], ["Si", 0.664, 0.8345, 0.9999], ["Si", 0.4965, 0.999, 0.9993], ["Si", 0.6691, 0.3308, 0.0009], ["Si", 0.8334, 0.6714, 0.9987], ["Si", 0.8364, 0.1677, 0.9996], ["C", 0.1668, 0.6708, 0.0136], ["C", 0.3329, 0.0058, 0.0118], ["C", 0.1672, 0.1706, 0.0116], ["C", 0.3352, 0.5027, 0.0136], ["C", 0.4979, 0.8344, 0.0129], ["C", 0.5026, 0.335, 0.0131], ["C", 0.6685, 0.6696, 0.0128], ["C", 0.8319, 0.0004, 0.0132], ["C", 0.6665, 0.1637, 0.0127], ["C", 0.8331, 0.5038, 0.0121], ["C", 0.9975, 0.8362, 0.0128], ["C", 0.9993, 0.3358, 0.014], ["Si", 0.1669, 0.6675, 0.052], ["Si", 0.3334, 0.0015, 0.0512], ["Si", 0.1669, 0.1671, 0.0514], ["Si", 0.3336, 0.5006, 0.0521], ["Si", 0.4997, 0.8337, 0.0517], ["Si", 0.5001, 0.333, 0.0519], ["Si", 0.6676, 0.6675, 0.0517], ["Si", 0.833, 1.0, 0.0518], ["Si", 0.6666, 0.1656, 0.0516], ["Si", 0.8333, 0.5012, 0.0516], ["Si", 0.999, 0.8335, 0.0517], ["Si", 0.9997, 0.3335, 0.0522], ["C", 0.1667, 0.5, 0.0646], ["C", 0.3333, 0.8333, 0.0646], ["C", 0.1667, 1.0, 0.0646], ["C", 0.3333, 0.3333, 0.0646], ["C", 0.5, 0.6667, 0.0646], ["C", 0.5, 0.1667, 0.0646], ["C", 0.6667, 0.5, 0.0646], ["C", 0.8333, 0.8333, 0.0646], ["C", 0.6667, 1.0, 0.0646], ["C", 0.8333, 0.3333, 0.0646], ["C", 0.0, 0.6667, 0.0646], ["C", 0.0, 0.1667, 0.0646], ["Si", 0.1667, 0.5, 0.1036], ["Si", 0.3333, 0.8333, 0.1036], ["Si", 0.1667, 1.0, 0.1036], ["Si", 0.3333, 0.3333, 0.1036], ["Si", 0.5, 0.6667, 0.1036], ["Si", 0.5, 0.1667, 0.1036], ["Si", 0.6667, 0.5, 0.1036], ["Si", 0.8333, 0.8333, 0.1036], ["Si", 0.6667, 1.0, 0.1036], ["Si", 0.8333, 0.3333, 0.1036], ["Si", 0.0, 0.6667, 0.1036], ["Si", 0.0, 0.1667, 0.1036], ["C", 0.1667, 0.6667, 0.1166], ["C", 0.3333, 0.0, 0.1166], ["C", 0.1667, 0.1667, 0.1166], ["C", 0.3333, 0.5, 0.1166], ["C", 0.5, 0.8333, 0.1166], ["C", 0.5, 0.3333, 0.1166], ["C", 0.6667, 0.6667, 0.1166], ["C", 0.8333, 0.0, 0.1166], ["C", 0.6667, 0.1667, 0.1166], ["C", 0.8333, 0.5, 0.1166], ["C", 0.0, 0.8333, 0.1166], ["C", 0.0, 0.3333, 0.1166], ["Si", 0.1667, 0.6667, 0.1554], ["Si", 0.3333, 0.0, 0.1554], ["Si", 0.1667, 0.1667, 0.1554], ["Si", 0.3333, 0.5, 0.1554], ["Si", 0.5, 0.8333, 0.1554], ["Si", 0.5, 0.3333, 0.1554], ["Si", 0.6667, 0.6667, 0.1554], ["Si", 0.8333, 0.0, 0.1554], ["Si", 0.6667, 0.1667, 0.1554], ["Si", 0.8333, 0.5, 0.1554], ["Si", 0.0, 0.8333, 0.1554], ["Si", 0.0, 0.3333, 0.1554], ["C", 1.0, 0.5, 0.1683], ["C", 0.1667, 0.8333, 0.1683], ["C", 0.0, 0.0, 0.1683], ["C", 0.1667, 0.3333, 0.1683], ["C", 0.3333, 0.6667, 0.1683], ["C", 0.3333, 0.1667, 0.1683], ["C", 0.5, 0.5, 0.1683], ["C", 0.6667, 0.8333, 0.1683], ["C", 0.5, 1.0, 0.1683], ["C", 0.6667, 0.3333, 0.1683], ["C", 0.8333, 0.6667, 0.1683], ["C", 0.8333, 0.1667, 0.1683], ["Si", 1.0, 0.5, 0.2072], ["Si", 0.1667, 0.8333, 0.2072], ["Si", 0.0, 0.0, 0.2072], ["Si", 0.1667, 0.3333, 0.2072], ["Si", 0.3333, 0.6667, 0.2072], ["Si", 0.3333, 0.1667, 0.2072], ["Si", 0.5, 0.5, 0.2072], ["Si", 0.6667, 0.8333, 0.2072], ["Si", 0.5, 1.0, 0.2072], ["Si", 0.6667, 0.3333, 0.2072], ["Si", 0.8333, 0.6667, 0.2072], ["Si", 0.8333, 0.1667, 0.2072], ["C", 0.1667, 0.6667, 0.2202], ["C", 0.3333, 0.0, 0.2202], ["C", 0.1667, 0.1667, 0.2202], ["C", 0.3333, 0.5, 0.2202], ["C", 0.5, 0.8333, 0.2202], ["C", 0.5, 0.3333, 0.2202], ["C", 0.6667, 0.6667, 0.2202], ["C", 0.8333, 0.0, 0.2202], ["C", 0.6667, 0.1667, 0.2202], ["C", 0.8333, 0.5, 0.2202], ["C", 0.0, 0.8333, 0.2202], ["C", 0.0, 0.3333, 0.2202], ["H", 0.1667, 0.6667, 0.2422], ["H", 0.3333, 0.0, 0.2422], ["H", 0.1667, 0.1667, 0.2422], ["H", 0.3333, 0.5, 0.2422], ["H", 0.5, 0.8333, 0.2422], ["H", 0.5, 0.3333, 0.2422], ["H", 0.6667, 0.6667, 0.2422], ["H", 0.8333, 0.0, 0.2422], ["H", 0.6667, 0.1667, 0.2422], ["H", 0.8333, 0.5, 0.2422], ["H", 0.0, 0.8333, 0.2422], ["H", 0.0, 0.3333, 0.2422], ["Ge", 0.9551, 0.6198, 0.6185], ["O", 0.9696, 0.7968, 0.698], ["O", 0.025, 0.0186, 0.8296], ["O", 0.7385, 0.5095, 0.7011], ["Ge", 0.8484, 0.955, 0.6205], ["O", 0.266, 0.8692, 0.6971], ["O", 0.9406, 0.8658, 0.7777], ["O", 0.8547, 0.1665, 0.9668], ["O", 0.7869, 0.9858, 0.9206], ["O", 0.1511, 0.4947, 0.7548], ["O", 0.8987, 0.607, 0.9152], ["Al", 0.2818, 0.7874, 0.6169], ["O", 0.2161, 0.3943, 0.8707], ["O", 0.6198, 0.4498, 0.8052], ["Ge", 0.6441, 0.8252, 0.9307], ["O", 0.7407, 0.8864, 0.7364], ["Al", 0.9659, 0.2018, 0.6725], ["O", 0.1593, 0.3521, 0.5979], ["Ge", 0.1205, 0.5587, 0.6667], ["O", 0.4859, 0.9933, 0.966], ["O", 0.1605, 0.8203, 0.5976], ["O", 0.1662, 0.8545, 0.8052], ["O", 0.1368, 0.2305, 0.7877], ["Al", 0.9348, 0.622, 0.7118], ["O", 0.5645, 0.3208, 0.7541], ["Al", 0.7469, 0.5975, 0.9309], ["O", 0.8248, 0.1907, 0.6954], ["O", 0.6198, 0.166, 0.7983], ["O", 0.9789, 0.4674, 0.8713], ["O", 0.6572, 0.6804, 0.919], ["Ge", 0.6721, 0.3597, 0.7255], ["O", 0.3609, 0.1946, 0.5994], ["Al", 0.0897, 0.9054, 0.8368], ["O", 0.3058, 0.6445, 0.6748], ["Ge", 0.994, 0.1383, 0.8121], ["Ge", 0.071, 0.6621, 0.8195], ["O", 0.1685, 0.357, 0.9673], ["O", 0.19, 0.0832, 0.7022], ["O", 0.0008, 0.6199, 0.7848], ["Ge", 0.5737, 0.5646, 0.7864], ["O", 0.8554, 0.6712, 0.5976], ["O", 0.0216, 0.5462, 0.6945], ["O", 0.5415, 0.3948, 0.6494], ["Ge", 0.165, 0.5089, 0.9522], ["O", 0.9055, 0.3377, 0.7867], ["O", 0.3307, 0.6821, 0.598], ["Ge", 0.7607, 0.1615, 0.7806], ["O", 0.2752, 0.9045, 0.9171], ["O", 0.8526, 0.5598, 0.6488], ["O", 0.891, 0.0109, 0.6896], ["Ge", 0.8237, 0.066, 0.7232], ["O", 0.3449, 0.4335, 0.923], ["Al", 0.0162, 0.855, 0.9494], ["O", 0.3184, 0.657, 0.9671], ["O", 0.0658, 0.743, 0.7381], ["Ge", 0.4301, 0.365, 0.9435], ["O", 0.8456, 0.6904, 0.9635], ["Ge", 0.0866, 0.4175, 0.8524], ["Ge", 0.1533, 0.2097, 0.7151], ["Al", 0.644, 0.1318, 0.6844], ["O", 0.4822, 0.8186, 0.921], ["O", 0.66, 0.3442, 0.5979], ["O", 0.638, 0.1673, 0.6494], ["O", 0.5594, 0.9448, 0.6919], ["Ge", 0.987, 0.4759, 0.7631], ["O", 0.9183, 0.8712, 0.6424], ["Ge", 0.7635, 0.804, 0.7653], ["O", 0.0345, 0.9193, 0.9163], ["O", 0.2768, 0.298, 0.7436], ["O", 0.9794, 0.2555, 0.8355], ["O", 0.507, 0.4961, 0.5976], ["Ge", 0.1988, 0.9936, 0.8987], ["O", 0.1958, 0.9946, 0.7531], ["Ge", 0.3854, 0.8339, 0.6807], ["O", 0.6801, 0.3231, 0.9678], ["Ge", 0.4414, 0.9504, 0.9309], ["O", 0.8346, 0.3244, 0.9192], ["O", 0.8612, 0.4649, 0.738], ["O", 0.9944, 0.0158, 0.5965], ["O", 0.9689, 0.1455, 0.6382], ["O", 0.3507, 0.2036, 0.9639], ["O", 0.7033, 0.9531, 0.6409], ["Al", 0.2331, 0.4019, 0.7678], ["O", 0.5156, 0.5056, 0.9678], ["Al", 0.9269, 0.1028, 0.9412], ["O", 0.6019, 0.4051, 0.9262], ["O", 0.0488, 0.2282, 0.9182], ["Al", 0.2448, 0.1608, 0.7698], ["O", 0.1557, 0.5624, 0.8274], ["O", 0.6554, 0.828, 0.9671], ["O", 0.1321, 0.3078, 0.6894], ["Ge", 0.6702, 0.2794, 0.9332], ["O", 0.1237, 0.6757, 0.639], ["O", 0.5003, 0.9925, 0.5982], ["Ge", 0.2093, 0.3012, 0.9011], ["O", 0.2869, 0.1869, 0.903], ["O", 0.7029, 0.8455, 0.5966], ["Al", 0.1572, 0.9175, 0.715], ["Ge", 0.6903, 0.53, 0.6648], ["O", 0.6835, 0.6173, 0.7555], ["O", 0.842, 0.1874, 0.5972], ["Ge", 0.9643, 0.4939, 0.9062], ["Ge", 0.8645, 0.845, 0.6767], ["O", 0.1384, 0.5364, 0.9182], ["O", 0.7285, 0.1316, 0.7455], ["O", 0.6544, 0.7512, 0.7956], ["O", 0.8249, 0.053, 0.7949], ["O", 0.2061, 0.9669, 0.8643], ["Ge", 0.5883, 0.0145, 0.6301], ["O", 0.3655, 0.182, 0.7951], ["O", 0.5473, 0.1245, 0.9169], ["O", 0.4059, 0.8864, 0.644], ["O", 0.9998, 0.1539, 0.7373], ["O", 0.0112, 0.5032, 0.9677], ["Ge", 0.0767, 0.8246, 0.7707], ["Ge", 0.5487, 0.2779, 0.7897], ["O", 0.5776, 0.2192, 0.704], ["O", 0.6907, 0.6904, 0.6737], ["O", 0.1491, 0.8401, 0.9671], ["O", 0.3909, 0.4995, 0.7853], ["O", 0.9907, 0.9988, 0.9654], ["Ge", 0.0029, 0.2966, 0.6168], ["Al", 0.513, 0.3516, 0.6138], ["O", 0.9819, 0.7126, 0.8422], ["O", 0.9877, 0.4942, 0.5981], ["O", 0.0209, 0.3853, 0.6498]]}, "structure_after_r2scan": {"lattice_angstrom": [[9.228, 5.328, 0.0], [-9.228, 5.328, 0.0], [0.0, 0.0, 48.603]], "sites_fractional": [["Si", 0.9961, 0.4976, 0.5627], ["Si", 0.1671, 0.8334, 0.5644], ["Si", 0.9961, 0.9983, 0.5638], ["Si", 0.1662, 0.333, 0.5642], ["Si", 0.3299, 0.6654, 0.5649], ["Si", 0.3356, 0.1661, 0.5649], ["Si", 0.4997, 0.4994, 0.5644], ["Si", 0.6699, 0.8315, 0.5631], ["Si", 0.5015, 0.9975, 0.5643], ["Si", 0.6646, 0.3352, 0.5631], ["Si", 0.8342, 0.6666, 0.5628], ["Si", 0.8341, 0.1672, 0.5632], ["C", 0.1635, 0.6646, 0.5509], ["C", 0.3352, 0.9995, 0.5516], ["C", 0.1668, 0.1656, 0.5521], ["C", 0.3325, 0.4997, 0.5519], ["C", 0.5003, 0.831, 0.5516], ["C", 0.4993, 0.3328, 0.5505], ["C", 0.6665, 0.6643, 0.5506], ["C", 0.8324, 0.0012, 0.5501], ["C", 0.6668, 0.1678, 0.5519], ["C", 0.8315, 0.4987, 0.5501], ["C", 0.0005, 0.8341, 0.5511], ["C", 0.0004, 0.3331, 0.5508], ["Si", 0.166, 0.6662, 0.5122], ["Si", 0.3337, 0.9999, 0.5126], ["Si", 0.1669, 0.1664, 0.5127], ["Si", 0.3331, 0.4999, 0.5126], ["Si", 0.4996, 0.8326, 0.5125], ["Si", 0.4999, 0.3332, 0.512], ["Si", 0.6664, 0.6659, 0.512], ["Si", 0.8331, 0.0003, 0.5118], ["Si", 0.6663, 0.1667, 0.5123], ["Si", 0.8328, 0.4998, 0.5116], ["Si", 0.0002, 0.8336, 0.5122], ["Si", 0.0004, 0.3333, 0.5119], ["C", 0.1667, 0.5, 0.4992], ["C", 0.3333, 0.8333, 0.4992], ["C", 0.1667, 1.0, 0.4992], ["C", 0.3333, 0.3333, 0.4992], ["C", 0.5, 0.6667, 0.4992], ["C", 0.5, 0.1667, 0.4992], ["C", 0.6667, 0.5, 0.4992], ["C", 0.8333, 0.8333, 0.4992], ["C", 0.6667, 1.0, 0.4992], ["C", 0.8333, 0.3333, 0.4992], ["C", 0.0, 0.6667, 0.4992], ["C", 0.0, 0.1667, 0.4992], ["Si", 0.1667, 0.5, 0.4602], ["Si", 0.3333, 0.8333, 0.4602], ["Si", 0.1667, 1.0, 0.4602], ["Si", 0.3333, 0.3333, 0.4602], ["Si", 0.5, 0.6667, 0.4602], ["Si", 0.5, 0.1667, 0.4602], ["Si", 0.6667, 0.5, 0.4602], ["Si", 0.8333, 0.8333, 0.4602], ["Si", 0.6667, 1.0, 0.4602], ["Si", 0.8333, 0.3333, 0.4602], ["Si", 0.0, 0.6667, 0.4602], ["Si", 0.0, 0.1667, 0.4602], ["C", 0.1667, 0.6667, 0.4472], ["C", 0.3333, 0.0, 0.4472], ["C", 0.1667, 0.1667, 0.4472], ["C", 0.3333, 0.5, 0.4472], ["C", 0.5, 0.8333, 0.4472], ["C", 0.5, 0.3333, 0.4472], ["C", 0.6667, 0.6667, 0.4472], ["C", 0.8333, 0.0, 0.4472], ["C", 0.6667, 0.1667, 0.4472], ["C", 0.8333, 0.5, 0.4472], ["C", 0.0, 0.8333, 0.4472], ["C", 0.0, 0.3333, 0.4472], ["Si", 0.1667, 0.6667, 0.4084], ["Si", 0.3333, 0.0, 0.4084], ["Si", 0.1667, 0.1667, 0.4084], ["Si", 0.3333, 0.5, 0.4084], ["Si", 0.5, 0.8333, 0.4084], ["Si", 0.5, 0.3333, 0.4084], ["Si", 0.6667, 0.6667, 0.4084], ["Si", 0.8333, 0.0, 0.4084], ["Si", 0.6667, 0.1667, 0.4084], ["Si", 0.8333, 0.5, 0.4084], ["Si", 0.0, 0.8333, 0.4084], ["Si", 0.0, 0.3333, 0.4084], ["C", 1.0, 0.5, 0.3956], ["C", 0.1667, 0.8333, 0.3956], ["C", 0.0, 0.0, 0.3956], ["C", 0.1667, 0.3333, 0.3956], ["C", 0.3333, 0.6667, 0.3956], ["C", 0.3333, 0.1667, 0.3956], ["C", 0.5, 0.5, 0.3956], ["C", 0.6667, 0.8333, 0.3956], ["C", 0.5, 1.0, 0.3956], ["C", 0.6667, 0.3333, 0.3956], ["C", 0.8333, 0.6667, 0.3956], ["C", 0.8333, 0.1667, 0.3956], ["Si", 1.0, 0.5, 0.3566], ["Si", 0.1667, 0.8333, 0.3566], ["Si", 0.0, 0.0, 0.3566], ["Si", 0.1667, 0.3333, 0.3566], ["Si", 0.3333, 0.6667, 0.3566], ["Si", 0.3333, 0.1667, 0.3566], ["Si", 0.5, 0.5, 0.3566], ["Si", 0.6667, 0.8333, 0.3566], ["Si", 0.5, 1.0, 0.3566], ["Si", 0.6667, 0.3333, 0.3566], ["Si", 0.8333, 0.6667, 0.3566], ["Si", 0.8333, 0.1667, 0.3566], ["C", 0.1667, 0.6667, 0.3436], ["C", 0.3333, 0.0, 0.3436], ["C", 0.1667, 0.1667, 0.3436], ["C", 0.3333, 0.5, 0.3436], ["C", 0.5, 0.8333, 0.3436], ["C", 0.5, 0.3333, 0.3436], ["C", 0.6667, 0.6667, 0.3436], ["C", 0.8333, 0.0, 0.3436], ["C", 0.6667, 0.1667, 0.3436], ["C", 0.8333, 0.5, 0.3436], ["C", 0.0, 0.8333, 0.3436], ["C", 0.0, 0.3333, 0.3436], ["H", 0.1667, 0.6667, 0.3216], ["H", 0.3333, 0.0, 0.3216], ["H", 0.1667, 0.1667, 0.3216], ["H", 0.3333, 0.5, 0.3216], ["H", 0.5, 0.8333, 0.3216], ["H", 0.5, 0.3333, 0.3216], ["H", 0.6667, 0.6667, 0.3216], ["H", 0.8333, 0.0, 0.3216], ["H", 0.6667, 0.1667, 0.3216], ["H", 0.8333, 0.5, 0.3216], ["H", 0.0, 0.8333, 0.3216], ["H", 0.0, 0.3333, 0.3216], ["Si", 0.0002, 0.5008, 0.0011], ["Si", 0.166, 0.8355, 0.0001], ["Si", 0.997, 0.0015, 0.0002], ["Si", 0.1665, 0.3378, 0.0007], ["Si", 0.3321, 0.6666, 0.0006], ["Si", 0.3375, 0.173, 0.9984], ["Si", 0.5021, 0.5013, 0.0012], ["Si", 0.6644, 0.8322, 0.9999], ["Si", 0.4967, 0.9966, 0.9993], ["Si", 0.6686, 0.3285, 0.0011], ["Si", 0.8329, 0.6676, 0.9987], ["Si", 0.836, 0.1655, 0.9996], ["C", 0.1667, 0.6691, 0.0134], ["C", 0.3337, 0.0038, 0.0119], ["C", 0.1675, 0.1688, 0.0114], ["C", 0.335, 0.5011, 0.0134], ["C", 0.4983, 0.8324, 0.0127], ["C", 0.5025, 0.3338, 0.0129], ["C", 0.6684, 0.6675, 0.0126], ["C", 0.8318, 0.9984, 0.0132], ["C", 0.6662, 0.1618, 0.0127], ["C", 0.8328, 0.5013, 0.0121], ["C", 0.9976, 0.834, 0.0126], ["C", 0.9994, 0.334, 0.0137], ["Si", 0.1669, 0.6673, 0.0519], ["Si", 0.3336, 0.0012, 0.0513], ["Si", 0.1669, 0.1669, 0.0513], ["Si", 0.3335, 0.5003, 0.052], ["Si", 0.4996, 0.8332, 0.0517], ["Si", 0.5001, 0.3328, 0.0518], ["Si", 0.6675, 0.667, 0.0517], ["Si", 0.8328, 0.9995, 0.0518], ["Si", 0.6664, 0.165, 0.0516], ["Si", 0.8333, 0.5007, 0.0516], ["Si", 0.9988, 0.833, 0.0516], ["Si", 0.9998, 0.3332, 0.052], ["C", 0.1667, 0.5, 0.0646], ["C", 0.3333, 0.8333, 0.0646], ["C", 0.1667, 1.0, 0.0646], ["C", 0.3333, 0.3333, 0.0646], ["C", 0.5, 0.6667, 0.0646], ["C", 0.5, 0.1667, 0.0646], ["C", 0.6667, 0.5, 0.0646], ["C", 0.8333, 0.8333, 0.0646], ["C", 0.6667, 1.0, 0.0646], ["C", 0.8333, 0.3333, 0.0646], ["C", 0.0, 0.6667, 0.0646], ["C", 0.0, 0.1667, 0.0646], ["Si", 0.1667, 0.5, 0.1036], ["Si", 0.3333, 0.8333, 0.1036], ["Si", 0.1667, 1.0, 0.1036], ["Si", 0.3333, 0.3333, 0.1036], ["Si", 0.5, 0.6667, 0.1036], ["Si", 0.5, 0.1667, 0.1036], ["Si", 0.6667, 0.5, 0.1036], ["Si", 0.8333, 0.8333, 0.1036], ["Si", 0.6667, 1.0, 0.1036], ["Si", 0.8333, 0.3333, 0.1036], ["Si", 0.0, 0.6667, 0.1036], ["Si", 0.0, 0.1667, 0.1036], ["C", 0.1667, 0.6667, 0.1166], ["C", 0.3333, 0.0, 0.1166], ["C", 0.1667, 0.1667, 0.1166], ["C", 0.3333, 0.5, 0.1166], ["C", 0.5, 0.8333, 0.1166], ["C", 0.5, 0.3333, 0.1166], ["C", 0.6667, 0.6667, 0.1166], ["C", 0.8333, 0.0, 0.1166], ["C", 0.6667, 0.1667, 0.1166], ["C", 0.8333, 0.5, 0.1166], ["C", 0.0, 0.8333, 0.1166], ["C", 0.0, 0.3333, 0.1166], ["Si", 0.1667, 0.6667, 0.1554], ["Si", 0.3333, 0.0, 0.1554], ["Si", 0.1667, 0.1667, 0.1554], ["Si", 0.3333, 0.5, 0.1554], ["Si", 0.5, 0.8333, 0.1554], ["Si", 0.5, 0.3333, 0.1554], ["Si", 0.6667, 0.6667, 0.1554], ["Si", 0.8333, 0.0, 0.1554], ["Si", 0.6667, 0.1667, 0.1554], ["Si", 0.8333, 0.5, 0.1554], ["Si", 0.0, 0.8333, 0.1554], ["Si", 0.0, 0.3333, 0.1554], ["C", 1.0, 0.5, 0.1683], ["C", 0.1667, 0.8333, 0.1683], ["C", 0.0, 0.0, 0.1683], ["C", 0.1667, 0.3333, 0.1683], ["C", 0.3333, 0.6667, 0.1683], ["C", 0.3333, 0.1667, 0.1683], ["C", 0.5, 0.5, 0.1683], ["C", 0.6667, 0.8333, 0.1683], ["C", 0.5, 1.0, 0.1683], ["C", 0.6667, 0.3333, 0.1683], ["C", 0.8333, 0.6667, 0.1683], ["C", 0.8333, 0.1667, 0.1683], ["Si", 1.0, 0.5, 0.2072], ["Si", 0.1667, 0.8333, 0.2072], ["Si", 0.0, 0.0, 0.2072], ["Si", 0.1667, 0.3333, 0.2072], ["Si", 0.3333, 0.6667, 0.2072], ["Si", 0.3333, 0.1667, 0.2072], ["Si", 0.5, 0.5, 0.2072], ["Si", 0.6667, 0.8333, 0.2072], ["Si", 0.5, 1.0, 0.2072], ["Si", 0.6667, 0.3333, 0.2072], ["Si", 0.8333, 0.6667, 0.2072], ["Si", 0.8333, 0.1667, 0.2072], ["C", 0.1667, 0.6667, 0.2202], ["C", 0.3333, 0.0, 0.2202], ["C", 0.1667, 0.1667, 0.2202], ["C", 0.3333, 0.5, 0.2202], ["C", 0.5, 0.8333, 0.2202], ["C", 0.5, 0.3333, 0.2202], ["C", 0.6667, 0.6667, 0.2202], ["C", 0.8333, 0.0, 0.2202], ["C", 0.6667, 0.1667, 0.2202], ["C", 0.8333, 0.5, 0.2202], ["C", 0.0, 0.8333, 0.2202], ["C", 0.0, 0.3333, 0.2202], ["H", 0.1667, 0.6667, 0.2422], ["H", 0.3333, 0.0, 0.2422], ["H", 0.1667, 0.1667, 0.2422], ["H", 0.3333, 0.5, 0.2422], ["H", 0.5, 0.8333, 0.2422], ["H", 0.5, 0.3333, 0.2422], ["H", 0.6667, 0.6667, 0.2422], ["H", 0.8333, 0.0, 0.2422], ["H", 0.6667, 0.1667, 0.2422], ["H", 0.8333, 0.5, 0.2422], ["H", 0.0, 0.8333, 0.2422], ["H", 0.0, 0.3333, 0.2422], ["Ge", 0.8391, 0.5121, 0.6133], ["O", 0.9346, 0.739, 0.6974], ["O", 0.9818, 0.9487, 0.8301], ["O", 0.6992, 0.4544, 0.7022], ["Ge", 0.8296, 0.9222, 0.6208], ["O", 0.2363, 0.8173, 0.6971], ["O", 0.8989, 0.7964, 0.777], ["O", 0.8525, 0.1618, 0.9668], ["O", 0.7896, 0.978, 0.9204], ["O", 0.1047, 0.4216, 0.7563], ["O", 0.8931, 0.5828, 0.9123], ["Al", 0.236, 0.7437, 0.6182], ["O", 0.2042, 0.3552, 0.8689], ["O", 0.58, 0.3831, 0.8064], ["Ge", 0.6472, 0.8174, 0.9307], ["O", 0.7013, 0.8213, 0.7367], ["Al", 0.9366, 0.1611, 0.6736], ["O", 0.1547, 0.3339, 0.5987], ["Ge", 0.0906, 0.5218, 0.6654], ["O", 0.4865, 0.988, 0.9658], ["O", 0.1729, 0.8308, 0.5974], ["O", 0.1266, 0.7887, 0.8051], ["O", 0.0953, 0.1635, 0.7891], ["Al", 0.8993, 0.5631, 0.7113], ["O", 0.525, 0.2547, 0.7559], ["Al", 0.7547, 0.5911, 0.9295], ["O", 0.7925, 0.1387, 0.6969], ["O", 0.5716, 0.0913, 0.7989], ["O", 0.9641, 0.4232, 0.8715], ["O", 0.6609, 0.6728, 0.9189], ["Ge", 0.6331, 0.3042, 0.7271], ["O", 0.3574, 0.181, 0.598], ["Al", 0.0476, 0.8366, 0.8373], ["O", 0.2753, 0.5957, 0.6751], ["Ge", 0.9552, 0.0749, 0.8142], ["Ge", 0.0321, 0.5975, 0.8191], ["O", 0.1702, 0.3557, 0.9667], ["O", 0.1528, 0.0231, 0.703], ["O", 0.9615, 0.556, 0.7843], ["Ge", 0.5335, 0.497, 0.7875], ["O", 0.8407, 0.6573, 0.5968], ["O", 0.9827, 0.488, 0.6933], ["O", 0.4987, 0.3547, 0.6498], ["Ge", 0.163, 0.5063, 0.9524], ["O", 0.853, 0.2736, 0.788], ["O", 0.3161, 0.6683, 0.5979], ["Ge", 0.7173, 0.0929, 0.7819], ["O", 0.2742, 0.882, 0.9157], ["O", 0.8021, 0.5014, 0.6483], ["O", 0.8552, 0.9569, 0.6905], ["Ge", 0.7856, 0.0032, 0.7235], ["O", 0.3476, 0.4018, 0.9196], ["Al", 0.0149, 0.8509, 0.9509], ["O", 0.3174, 0.6554, 0.9666], ["O", 0.0288, 0.6823, 0.7375], ["Ge", 0.4374, 0.361, 0.9442], ["O", 0.8476, 0.683, 0.9631], ["Ge", 0.0641, 0.3654, 0.8525], ["Ge", 0.1135, 0.1466, 0.7164], ["Al", 0.6128, 0.0824, 0.6854], ["O", 0.4864, 0.8123, 0.9207], ["O", 0.6674, 0.358, 0.5987], ["O", 0.6085, 0.1275, 0.6512], ["O", 0.529, 0.8948, 0.6919], ["Ge", 0.9418, 0.4066, 0.7637], ["O", 0.8837, 0.8241, 0.6424], ["Ge", 0.7222, 0.7351, 0.765], ["O", 0.0225, 0.8877, 0.9166], ["O", 0.2362, 0.2321, 0.7452], ["O", 0.9511, 0.1987, 0.8372], ["O", 0.4997, 0.4868, 0.5975], ["Ge", 0.1801, 0.9514, 0.8972], ["O", 0.1575, 0.9309, 0.7538], ["Ge", 0.3559, 0.7848, 0.6798], ["O", 0.68, 0.3202, 0.968], ["Ge", 0.4398, 0.9395, 0.9311], ["O", 0.8305, 0.3022, 0.9204], ["O", 0.8237, 0.4031, 0.7378], ["O", 0.9799, 0.9981, 0.597], ["O", 0.9559, 0.104, 0.64], ["O", 0.353, 0.1985, 0.9638], ["O", 0.687, 0.9286, 0.6412], ["Al", 0.1917, 0.3344, 0.7694], ["O", 0.5113, 0.504, 0.9674], ["Al", 0.9241, 0.0971, 0.9417], ["O", 0.6061, 0.3983, 0.9264], ["O", 0.0495, 0.2124, 0.918], ["Al", 0.2035, 0.0942, 0.771], ["O", 0.1192, 0.499, 0.8253], ["O", 0.6581, 0.8237, 0.967], ["O", 0.0993, 0.2527, 0.6917], ["Ge", 0.6678, 0.2681, 0.934], ["O", 0.0917, 0.6366, 0.6402], ["O", 0.5124, 0.9996, 0.598], ["Ge", 0.2039, 0.2668, 0.8998], ["O", 0.2655, 0.143, 0.8961], ["O", 0.6888, 0.8276, 0.596], ["Al", 0.1215, 0.8567, 0.7148], ["Ge", 0.648, 0.479, 0.667], ["O", 0.6382, 0.5467, 0.7558], ["O", 0.8407, 0.1741, 0.5977], ["Ge", 0.9588, 0.4675, 0.9059], ["Ge", 0.8334, 0.7947, 0.6766], ["O", 0.1357, 0.5208, 0.9178], ["O", 0.6903, 0.0647, 0.7467], ["O", 0.616, 0.6848, 0.7957], ["O", 0.7856, 0.9908, 0.7972], ["O", 0.1667, 0.8927, 0.8641], ["Ge", 0.5618, 0.9783, 0.6307], ["O", 0.3235, 0.1162, 0.7964], ["O", 0.5402, 0.1157, 0.9174], ["O", 0.3799, 0.8459, 0.6433], ["O", 0.9595, 0.0874, 0.7385], ["O", 0.0098, 0.5018, 0.9674], ["Ge", 0.0382, 0.7593, 0.7705], ["Ge", 0.5067, 0.2094, 0.7914], ["O", 0.5415, 0.1641, 0.7055], ["O", 0.6569, 0.643, 0.6753], ["O", 0.1538, 0.8419, 0.9671], ["O", 0.3509, 0.4325, 0.7866], ["O", 0.9902, 0.9956, 0.9654], ["Ge", 0.9987, 0.2541, 0.6181], ["Al", 0.488, 0.3365, 0.6138], ["O", 0.937, 0.6436, 0.8411], ["O", 0.967, 0.4762, 0.5971], ["O", 0.9985, 0.3412, 0.65]]}, "definitions": "The barrier for holes is the channel's valence edge less the insulator's, and that for electrons is the insulator's conduction edge less the channel's. By our own rule, the glass's valence edge passes over one filled level for every 20 anions, which in oxides usually puts it 0.2 to 0.7 eV under the highest, and with nitrogen can put it further. Its conduction edge passes over up to as many empty levels that are spread over fewer than ten atoms.", "run_times": ["r²SCAN and HSE06 on the channel's crystal (8 atoms): 8 s on 16 vCPUs (Intel Xeon).", "melt, quench and vibrations of the glass with PET-MAD, 6 runs (114 atoms): 1,152 to 2,386 s each on 4 vCPUs (AMD EPYC, Intel Xeon).", "r²SCAN relaxation of the glass in the DFT code, 6 runs (114 atoms): 178 to 1,010 s each on 16 vCPUs (Intel Xeon).", "levels of the glass in the DFT code, once with HSE06 and twice with dielectric-dependent PBE0, 6 runs (114 atoms): 486 to 1,150 s each on 16 vCPUs (AMD EPYC, Intel Xeon).", "melt and quench of the insulator on the channel with PET-MAD, 10 runs (294 atoms): 722 to 1,691 s each on 16 vCPUs (AMD EPYC, Intel Xeon).", "r²SCAN relaxation of the stack in the DFT code, 10 runs (390 atoms): 276 to 544 s each on 16 vCPUs (Intel Xeon)."]}